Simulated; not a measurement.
{"formula": "CeCmZr2O7", "space_group": "Imma", "property": "electric field gradients and quadrupole couplings", "method": {"name": "r²SCAN+U (U = 1 eV on Ce)", "program": "dft", "known_error": "In our tests on 74 crystals, none a known magnet or with a U, 83 quadrupole couplings lay typically 10% from the measured ones, but small ones can be far off, and in four salts with nearly degenerate d orbitals Fe's Mössbauer splittings were mostly 1.6 to 3 times too large."}, "notes": ["The gradients are for atoms at rest. Vzz is the tensor's principal value of largest size. A coupling is the size of eQVzz/h, for the isotope's tabulated quadrupole moment Q (Stone, IAEA, INDC(NDS)-0833, 2021). A site's number counts its element's sites in the structure's order.", "Spin–orbit coupling is left out, which can move the gradients at and beside Ce and Cm. In our tests it moved some heavy elements' by next to nothing, and Bi's in Bi₂Se₃ by over half.", "The gradients are those of the magnetic state, whose order, uneven filling of the orbitals or slight distortion can give a site a gradient or an asymmetry that the structure's symmetry forbids. Where it makes a site's atoms differ, the largest is given. An NQR line leaves out the hyperfine field of that order, which would split it.", "The remaining notes are on the crystal's structure and ground state.", "Nearly all the compounds of Cm from which the hull is built are copies of like elements' compounds, so a missing competing phase is likelier than usual.", "In our tests on UO₂, CeO₂ and CeF₃, the gap in r²SCAN+U was about 1 to 3 eV too narrow (against the measured gaps in Chen and Kaltsoyannis, J. Phys. Chem. C 126, 11426, 2022; Lukens et al., Chemical Science, 2023; and Itoh et al., Journal of Luminescence, 2009).", "r²SCAN+U can choose the wrong magnetic order, or give one to a crystal that really has none."], "caution": "Some of these results are doubtful; see the notes after them.", "structure": {"cell": {"a": 7.593, "b": 7.564, "c": 10.711}, "sites": [["Ce", "4a", 0, 0, 0], ["Cm", "4c", 0.25, 0.25, 0.25], ["Zr", "4b", 0, 0, 0.5], ["Zr", "4d", 0.25, 0.25, 0.75], ["O", "4e", 0, 0.25, 0.1271], ["O", "4e", 0, 0.25, 0.4155], ["O", "4e", 0, 0.25, 0.8339], ["O", "16j", 0.2079, 0.0402, 0.6257]], "relaxed_in": "r²SCAN+U (U = 1 eV on Ce)", "starting_structure": "a guess, made by putting other elements into another crystal's structure, with its cell estimated from like compounds, by learned potentials and a fit to DFT's volumes"}, "values": {"sites": {"Ce": {"Vzz_1e21_V_per_m2": null}, "Cm": {"Vzz_1e21_V_per_m2": null}, "Zr1": {"Vzz_1e21_V_per_m2": 13.1, "asymmetry": 0.06, "isotope": "91Zr", "quadrupole_coupling_size_MHz": 55.9, "highest_NQR_line_MHz": 16.8}, "Zr2": {"Vzz_1e21_V_per_m2": 12.8, "asymmetry": 0.09, "isotope": "91Zr", "quadrupole_coupling_size_MHz": 54.3, "highest_NQR_line_MHz": 16.3}, "O1": {"Vzz_1e21_V_per_m2": 0.59, "asymmetry": 0.94, "Vzz_axis": "along a", "isotope": "17O", "quadrupole_coupling_size_MHz": 0.365, "highest_NQR_line_MHz": 0.097}, "O2": {"Vzz_1e21_V_per_m2": -2.49, "asymmetry": 0.86, "Vzz_axis": "along b", "isotope": "17O", "quadrupole_coupling_size_MHz": 1.54, "highest_NQR_line_MHz": 0.417}, "O3": {"Vzz_1e21_V_per_m2": 2.15, "asymmetry": 0.9, "Vzz_axis": "along c", "isotope": "17O", "quadrupole_coupling_size_MHz": 1.33, "highest_NQR_line_MHz": 0.357}, "O4": {"Vzz_1e21_V_per_m2": 2.26, "asymmetry": 0.99, "isotope": "17O", "quadrupole_coupling_size_MHz": 1.4, "highest_NQR_line_MHz": 0.37}}}, "ground_state": {"method": "r²SCAN+U", "program": "dft", "energy_above_hull_meV_per_atom": 0, "magnetic_order": "antiferromagnetic", "kind_of_order_is_decided_in_this_method": false}, "notes_on_the_results": {"notes": ["In 10²¹ V/m², Vzz comes out as −15.5 (asymmetry 0.07) at Ce and −44.4 (asymmetry 0.04) at Cm. That isn't given as a value, since the f shell may be partly filled, and this calculation can't be relied on for which of its orbitals are filled.", "By Löwdin's projections, O2's p orbital along the axis of Vzz holds 1.68 electrons, and the two across it 1.66 each on average; O3's p orbital along the axis of Vzz holds 1.65 electrons, and the two across it 1.68 each on average; O4's p orbital along the axis of Vzz holds 1.65 electrons, and the two across it 1.68 each on average. These counts move charge from anions to cations, so they compare only between sites with like neighbours, and to about 0.03 electron. In our tests an imbalance of under 0.2 electron followed the gradient poorly.", "Where the asymmetry is near 1, Vzz's sign and axis say little.", "The remaining notes are on the crystal's structure and ground state.", "The magnetic order is undecided, since the lowest states are too close to rank with confidence.", "The electrons with a U may settle in several states, and this is the lowest that a search found in this cell."]}, "run_times": {"this_property": ["r²SCAN+U single point with electric field gradients (22 atoms, 5×5×5 k-mesh, spin-polarised): 2.2 min on 16 vCPUs (Intel Xeon).", "r²SCAN+U single point (22 atoms, 5×5×5 k-mesh, spin-polarised): 2.2 min on 16 vCPUs (Intel Xeon).", "Together these used 70 vCPU-minutes."]}}